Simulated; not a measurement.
{"formula": "BaAuScTe3", "space_group": "Pnma", "property": "Mössbauer parameters", "of": {"nucleus": "197Au"}, "method": {"name": "r²SCAN+rVV10", "program": "dft", "known_error": "Those of linear gold(I) were 11 to 38% too small, and those of square-planar gold(III) up to 1.9 mm/s off, most of all where the measured one is near zero."}, "notes": ["Spin–orbit coupling is left out, which can move the gradients at and beside Au and Te. In our tests it moved some heavy elements' by next to nothing, and Bi's in Bi₂Se₃ by over half.", "The remaining notes are on the crystal's structure and ground state.", "Without spin–orbit coupling, a narrow gap in r²SCAN+rVV10 of a compound of Sb, Te, Hg or Tl can be too wide as well as too narrow.", "With spin–orbit coupling a gap in r²SCAN+rVV10 is usually too narrow, so it needn't be nearer the real one than the gap without."], "caution": "The crystal's structure or ground state is in some doubt; see the notes after the results.", "structure": {"cell": {"a": 14.691, "b": 4.366, "c": 11.362}, "sites": [["Ba", "4c", 0.2224, 0.25, 0.0491], ["Au", "4c", 0.4909, 0.25, 0.5869], ["Sc", "4c", 0.0154, 0.25, 0.3328], ["Te", "4c", 0.0972, 0.25, 0.5677], ["Te", "4c", 0.3581, 0.25, 0.7635], ["Te", "4c", 0.3911, 0.25, 0.3634]], "relaxed_in": "r²SCAN+rVV10", "starting_structure": "a calculated one from the Open Quantum Materials Database"}, "values": {"sites": {"Au": {"isomer_shift_mm_per_s": null, "quadrupole_splitting_mm_per_s": 0.32, "Vzz_1e21_V_per_m2": 2.76, "asymmetry": 0.71, "Vzz_axis": "towards a neighbouring Te"}}}, "ground_state": {"method": "r²SCAN+rVV10", "program": "dft", "energy_above_hull_meV_per_atom": 13, "magnetic_order": "none"}, "notes_on_the_results": {"notes": ["The parameters are for atoms at rest. Velocities are for the γ ray of 77.3 keV. The splitting has the sign of eQVzz, for the ground level's tabulated quadrupole moment Q of +547 mb (Stone, IAEA, INDC(NDS)-0833, 2021).", "At Au the isomer shift comes out as −1.17 mm/s.", "By Löwdin's projections in the DFT code, Au's d orbitals hold 9.77 electrons, and dxy + dx²−y² − (dxz + dyz)/2 − dz² is 0.00, with z along the axis of Vzz. These counts move charge from anions to cations, so they compare only between sites with like neighbours, and to about 0.03 electron. A positive imbalance makes Vzz more positive, but uneven p orbitals, which aren't counted, often outweigh it.", "The isomer shift is against a source in Pt, from the density at the nucleus by a straight line that is fitted to the measured shifts of 12 sites. It misses those by nearly a fifth of their range, so the shift isn't given as a value.", "The remaining notes are on the crystal's structure and ground state.", "The ground state's band edges weren't searched for again with spin–orbit coupling, so its gap with that may be too wide."]}, "run_times": {"this_property": ["r²SCAN+rVV10 single point with electric field gradients (24 atoms, 60 k-points): 1.7 min on 4 vCPUs (Intel Xeon).", "r²SCAN+rVV10 single point (24 atoms, 60 k-points): 45 s on 16 vCPUs (Intel Xeon).", "Together these used 19 vCPU-minutes."]}}